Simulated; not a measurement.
{"formula": "Cu3Zn2Ga", "space_group": "Cmmm", "property": "orbital make-up of the electronic states", "method": {"name": "r²SCAN, with Löwdin's projections of the states", "program": "our DFT code", "known_error": "In our tests on 61 crystals, our DFT code and VASP agreed within 0.05 eV on a centre and 1 point on a share nine times in ten, but another choice of orbitals often changes a share by 10 to 60% of itself, and typically moves a centre by 0.1 eV, or by 0.3 for an early metal's d and 0.7 for a metal's p."}, "notes": ["Our DFT code projects the states on free atoms' orbitals, made orthogonal by Löwdin's method, and our own script averages over energy, so counts and shares are approximate.", "A shell's centre is the mean energy of the middle 80% of its filled states, over all its element's atoms, and its marks are the means around their 10% and 90% points. Its count includes its share of the bonds, so a formally empty shell has one too.", "In our tests against measurement (in arXiv:1505.05245 and arXiv:2007.11150), r²SCAN put the d states of Zn and Cd 1.6 to 3.2 eV too high.", "Energies are from the Fermi level, and states are counted down to −12 eV, or −17 for Zn 3d, Ga 4s and Ga 4p. A shell may have gaps between its marks, so its centre is a mean and needn't be a level. Weight in a distant band can pull a mark far out, and the centre too.", "Densities of states are of both spins, and are converged to about 5%, except beside narrow peaks and in dips. Those at the Fermi level are averaged over about 0.1 eV, so beside a steep edge they take in its tail."], "caution": "Some of these results are doubtful; see the notes after them.", "values": {"filled_shells": {"Cu 3d": {"electrons_per_atom": 9.8, "centre_eV": -3.71, "lower_mark_eV": -4.9, "upper_mark_eV": -2.8}, "Zn 3d": {"electrons_per_atom": 10.0, "centre_eV": -7.93, "lower_mark_eV": -8.3, "upper_mark_eV": -7.3}, "Ga 4s": {"electrons_per_atom": 1.3, "centre_eV": -7.42, "lower_mark_eV": -10.7, "upper_mark_eV": -1.8}, "Ga 4p": {"electrons_per_atom": 3.1, "centre_eV": -4.33, "lower_mark_eV": -8.6, "upper_mark_eV": -0.9}}, "states_at_the_fermi_level_per_eV_per_atom": 0.19, "mean_states_per_eV_per_atom_in_ranges_from_the_fermi_level": {"−1.5 to 0 eV": 0.26, "−0.3 to 0 eV": 0.21, "0 to 0.3 eV": 0.18, "0 to 1.5 eV": 0.19}, "shares_at_the_fermi_level_percent": {"Ga 4p": 23, "Cu 3d": 15, "Ga 4s": 5, "Zn 3d": 1, "the rest": 56}, "states_at_the_fermi_level_per_eV_per_atom_of_its_element": {"Cu 3d": 0.057, "Zn 3d": 0.005, "Ga 4s": 0.062, "Ga 4p": 0.26}}, "structure": {"cell": {"a": 4.093, "b": 12.291, "c": 3.015}, "sites": [["Cu", "2a", 0, 0, 0], ["Cu", "4i", 0, 0.3339, 0], ["Zn", "4j", 0, 0.1686, 0.5], ["Ga", "2c", 0.5, 0, 0.5]], "relaxed_in": "r²SCAN", "starting_structure": "a calculated one from the Alexandria database"}, "ground_state": {"method": "r²SCAN", "program": "our DFT code", "energy_above_hull_meV_per_atom": 28, "magnetic_order": "none"}, "notes_on_the_results": {"notes": ["Within 1.5 eV of the Fermi level the density of states, per eV and atom and averaged over about 0.1 eV, is highest (0.34) at the lower end of that range. Within 1.5 eV of the Fermi level it is lowest (0.17) at +0.50 eV.", "The rest of the states lies in shells that aren't named, such as most elements' outer s, or in no orbital, as between the atoms. At the Fermi level it is so large that the named shells are a poor description. Most metals' empty p shells aren't projected on, so their neighbours' counts and shares take in part of that weight."]}, "run_times": {"this_property": ["Our DFT code, r²SCAN single point with density of states (6 atoms, 972 k-points, 6,358-point k-mesh for the density of states): 14 s on 16 vCPUs (AMD EPYC)."]}}